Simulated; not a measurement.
{"formula": "CuPSe3", "space_group": "C2/m", "property": "one free layer's structure and bands, and the energy to peel it off the crystal", "method": {"name": "r²SCAN+rVV10, with HSE06 for the gap that is marked so", "program": "dft", "known_error": "Layers with moments or a Hubbard U are all but untested against measurement, and in our tests of r²SCAN+rVV10 on others its exfoliation energies lay within the wide scatter of measurements for three crystals and 35% under the one measurement for a fourth, the gaps of 11 monolayers were on average a fifth narrower than tunnelling spectra give on a substrate (which itself narrows them), and the ionisation energies of three dichalcogenides were within 0.15 eV of the usual values on a substrate, so that with the narrow gaps their affinities came out 0.4 to 0.6 eV too large, while wide-gap BN's ionisation energy was 1.5 eV too small. Those tests were all without HSE06."}, "notes": ["Here k is in the reciprocal vectors of the layer's cell.", "The layer's values leave out spin–orbit coupling.", "The free layer keeps the order of spins that it has within the crystal, and no other was tried.", "The shortest contact between the crystal's layers is Se–Se.", "The layer was relaxed with about 14 Å of vacuum between its images, keeping its symmetry, and wasn't tested for distortions or unstable vibrations. Its cell is converged to about 0.3% by its stress, with any steps made between relaxations in fixed cells.", "The space group and the ground state are the bulk crystal's, as are the sizes of the errors in the later notes, though their warnings about the method hold for the layer too.", "The remaining notes are on the crystal's structure and ground state.", "r²SCAN+rVV10 can choose the wrong magnetic order, or give one to a crystal that really has none."], "caution": "Some of these results are doubtful; see the notes after them.", "structure": {"free_layer": {"layer_group_in_its_standard_setting": "c2/m11", "cell": {"a": 6.121, "b": 6.121, "gamma": 116.29}, "columns": ["element", "x", "y", "height_Å", "moment_within_its_sphere_μB"], "atoms": [["Cu", 0.1765, 0.8235, 0.0, 0.26], ["Cu", 0.8235, 0.1765, 0.0, -0.26], ["P", 0.4773, 0.4773, -1.098, 0.0], ["P", 0.5227, 0.5227, 1.098, 0.0], ["Se", 0.452, 0.8036, -1.743, 0.04], ["Se", 0.8036, 0.452, -1.743, -0.04], ["Se", 0.1356, 0.1356, -1.44, 0.0], ["Se", 0.8644, 0.8644, 1.44, 0.0], ["Se", 0.1964, 0.548, 1.743, 0.04], ["Se", 0.548, 0.1964, 1.743, -0.04]], "relaxed_in": "r²SCAN+rVV10"}, "bulk_crystal": {"cell": {"a": 6.427, "b": 10.425, "c": 7.234, "beta": 112.26}, "sites": [["Cu", "4g", 0, 0.1757, 0], ["P", "4i", 0.4508, 0, 0.8359], ["Se", "4i", 0.2293, 0, 0.2186], ["Se", "8j", 0.2422, 0.3245, 0.258]], "relaxed_in": "r²SCAN+rVV10", "starting_structure": "a calculated one from the Alexandria database"}}, "values": {"exfoliation_energy_meV_per_Å2": 16.7, "exfoliation_energy_meV_per_atom": 56, "exfoliation_energy_from_a_better_stacking_meV_per_Å2": 16.9, "layer_band_gap_eV": 0.28, "layer_gap_is_direct": false, "layer_least_direct_gap_eV": 0.4, "layer_valence_top_at": "a point near k = (0.15, 0.15)", "layer_conduction_bottom_at": "a point near k = (0.24, −0.24)", "layer_band_gap_hse06_eV": 1.12, "layer_ionisation_energy_eV": 5.68, "layer_electron_affinity_eV": 5.4, "layer_magnetic_order": "antiferromagnetic", "layer_thickness_between_outermost_nuclei_Å": 3.49, "layer_strain_when_freed_percent": {"least": -0.3, "greatest": 0.5}, "layer_spacing_in_the_crystal_Å": 6.69, "shortest_contact_between_layers_Å": 3.8}, "ground_state": {"method": "r²SCAN+rVV10", "program": "dft", "energy_above_hull_meV_per_atom": 0, "magnetic_order": "antiferromagnetic"}, "notes_on_the_results": {"notes": ["By an estimate from runs of rigid layers, the crystal would gain 0.2 meV/Å² by sliding its layers to another stacking.", "Where the edges lie is less sure than the gap, since other valleys may come close.", "In HSE06, by the DFT code, at the same positions and without spin–orbit coupling, the layer's gap is 1.12 eV. The crystal's gap in HSE06 is 0.90 eV.", "The remaining notes are on the crystal's structure and ground state.", "Only some starts reach its moments, and DFT often gives such a metal moments that the real one lacks, so this one's may not be real.", "In r²SCAN+rVV10, a gap as narrow as this crystal's is often half the real one, or less."]}, "run_times": {"this_property": ["r²SCAN+rVV10 single point, 8 runs (spin-polarised): from 20 s (10 atoms, 81 k-points, cell with vacuum) to 2.8 min (20 atoms, 405 k-points) on 16 vCPUs (AMD EPYC), summing to 16 min.", "r²SCAN+rVV10 single point (10 atoms, 25 k-points, spin-polarised, cell with vacuum): 36 s on 4 vCPUs (AMD EPYC).", "r²SCAN+rVV10 relaxation in a fixed cell, 4 runs (10 atoms, 81 k-points, spin-polarised, cell with vacuum): from 28 s (4 steps) to 33 s (5 steps) on 16 vCPUs (AMD EPYC), summing to 2.0 min.", "r²SCAN+rVV10 single point with band energies, 3 runs (10 atoms, 25 k-points, spin-polarised, cell with vacuum): from 29 s (bands at 30 k-points) to 37 s (bands at 68 k-points) on 16 vCPUs (AMD EPYC), summing to 96 s.", "HSE06 single point with band energies, 2 runs (spin-polarised): 90 s (10 atoms, 12 k-points, bands at 6 k-points, cell with vacuum) and 91 s (20 atoms, 24 k-points, bands at 9 k-points) on 16 vCPUs (AMD EPYC).", "PBEsol+U single point (20 atoms, 9 k-points, spin-polarised): 11 s on 4 vCPUs (AMD EPYC).", "HSE06 single point (20 atoms, 24 k-points, spin-polarised): 70 s on 16 vCPUs (AMD EPYC).", "Together these used 6.5 vCPU-hours."]}}